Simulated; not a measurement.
{"material": "Bi₂Te₂Se on antimonene", "family": "stacked monolayers of unlike semiconductors", "design": {"first": "antimonene", "second": "Bi2Te2Se"}, "what": "The band offsets of one monolayer on another. The barrier for an electron is the second sheet's conduction edge less the first's, and for a hole the first's valence edge less the second's. Where a sheet's two faces are of different elements, the one named last faces the other sheet. A polar sheet's free structure may be given either way up. No sheet's stability was tested. Structures are Cartesian, in Å.", "method": "The programs are VASP 6.6.1 (our patched build r9) and our DFT code, both without spin polarisation. Each free sheet is relaxed in r²SCAN+rVV10 in VASP, within its structure type, after a rough relaxation in PBEsol. Its band edges against the vacuum are from HSE06 in VASP, plus a shift by spin–orbit coupling. Its r²SCAN edges, which are given for comparison, are also VASP's, without the coupling. For antimonene, the spin–orbit shift is from r²SCAN in VASP. For Bi₂Te₂Se, the spin–orbit shift is the difference between HSE06's bands with and without the coupling, in our DFT code. That sheet's bands are then interpolated onto a finer k-mesh, with the help of r²SCAN's bands with the coupling, also from our DFT code. A slightly strained common cell gives the spacing, the binding and the dipole that joining makes, which is added to the offsets. The stack is relaxed in r²SCAN+rVV10 in VASP, with no dipole correction, and then in our DFT code, with a dipole correction, to forces of 0.03 eV/Å. Its binding and dipole are from single points in r²SCAN+rVV10 in our DFT code, with a dipole correction and without spin–orbit coupling. The common cell stands for a twisted or incommensurate stack, on which the spacing and binding depend. The sheets' mixing of states and screening of each other are left out, as are excitons, and an alloy is one ordered cell. The check against measurements used only VASP, with spin–orbit shifts from r²SCAN, so the steps in our DFT code are untested against measurement.", "check_against_measurements": {"summary": "No barrier for electrons was scored against a measurement in this family. Five between dichalcogenides of Mo, W or Pt were missed by 0.07 eV on average (Baranowski 2017, Li 2021, Catanzaro 2023, Zhao 2024, Zhang 2025). The one that was found for another sheet, from MoS₂ into BN, is converted from two measurements for holes that disagree (Xing 2020, Huberich 2026), and the calculation is 1.3 eV under their mean. The barrier for holes failed its check, mostly through doubtful measurements that it missed by up to 2.8 eV, as from WSe₂ into SnS₂ (Zribi 2019). It was 0.4 to 0.5 eV too small into BN from three dichalcogenides (Ulstrup 2019, Sushko 2020, Magorrian 2022), and 0.4 too large from MoSe₂ into PbI₂ (Xiao 2020). From WS₂ into GaS it is 0.97 eV, against 0.58 for stoichiometric GaS and 0.92 for a sulphur-poor film (Lu 2021). The least change below is a guess from those misses. No binding energy was checked.", "properties": {"barrier for electrons": {"bar": "unchecked", "least_change_taken_as_resolved": "0.6 eV"}}, "failed": {"barrier for holes": "an error in a change of 1.12 eV, against a bar of 0.35 and 1.07 for predicting no change, mostly through three doubtful measurements among nine"}}, "caution": "Some of these results are doubtful; see the notes after them.", "first": {"name": "antimonene", "formula": "Sb", "structure_type": "a buckled honeycomb", "edges_against_the_facing_vacuum_eV": {"r2SCAN": {"valence": -5.048, "conduction": -3.543}, "HSE06": {"valence": -5.178, "conduction": -3.441}, "HSE06_with_spin_orbit_shift": {"valence": -4.907, "conduction": -3.442}}, "edges_in_this_cell's_zone": ["Γ", "0.59 Å⁻¹ from Γ"], "gap_eV": 1.466, "least_direct_gap_eV": 1.919, "vacuum_rise_from_far_to_facing_side_eV": -0.0, "before_relaxing": {"symbols": ["Sb", "Sb"], "cell": [[4.292, 0.0, 0.0], [-2.146, 3.716981, 0.0], [0.0, 0.0, 15.506512]], "positions": [[0.0, 0.0, 7.0], [0.0, 2.477987, 8.506512]]}, "relaxed": {"symbols": ["Sb", "Sb"], "cell": [[4.071427, 0.0, 0.0], [-2.035714, 3.525959, 0.0], [0.0, 0.0, 15.631252]], "positions": [[0.0, 0.0, 7.0], [0.0, 2.35064, 8.631252]]}}, "second": {"name": "Bi2Te2Se", "formula": "Bi2Te2Se", "structure_type": "five planes, like Bi₂Te₃", "edges_against_the_facing_vacuum_eV": {"r2SCAN": {"valence": -5.644, "conduction": -4.463}, "HSE06": {"valence": -5.813, "conduction": -4.451}, "HSE06_with_spin_orbit_shift": {"valence": -5.609, "conduction": -5.103}}, "edges_in_this_cell's_zone": ["0.14 Å⁻¹ from Γ", "Γ"], "gap_eV": 0.506, "least_direct_gap_eV": 0.747, "vacuum_rise_from_far_to_facing_side_eV": 0.0, "before_relaxing": {"symbols": ["Te", "Bi", "Se", "Bi", "Te"], "cell": [[4.5, 0.0, 0.0], [-2.25, 3.897114, 0.0], [0.0, 0.0, 19.19308]], "positions": [[0.0, 0.0, 7.0], [0.0, 2.598076, 8.5], [2.25, 1.299038, 9.59654], [0.0, 0.0, 10.69308], [0.0, 2.598076, 12.19308]]}, "relaxed": {"symbols": ["Te", "Bi", "Se", "Bi", "Te"], "cell": [[4.287766, 0.0, 0.0], [-2.143883, 3.713314, 0.0], [0.0, 0.0, 21.246226]], "positions": [[0.0, 0.0, 7.0], [0.0, 2.475543, 8.760946], [2.143883, 1.237771, 10.623113], [-0.0, 0.0, 12.48528], [0.0, 2.475543, 14.246226]]}}, "alignment": "type III, with the conduction edge of Bi₂Te₂Se 0.15 eV below the valence edge of antimonene", "barriers_from_first_into_second_eV": {"electron": -1.618, "hole": 0.659}, "stack": {"principal_strains": [[0.0059, 0.0059], [-0.0058, -0.0058]], "spacing_A": 3.547, "rigid_binding_meV_per_A2": 13.51, "rise_of_second_sheet_by_the_dipole_eV": 0.043, "before_relaxing": {"symbols": ["Sb", "Sb", "Sb", "Sb", "Sb", "Sb", "Sb", "Sb", "Sb", "Sb", "Sb", "Sb", "Sb", "Sb", "Sb", "Sb", "Sb", "Sb", "Sb", "Sb", "Sb", "Sb", "Sb", "Sb", "Sb", "Sb", "Te", "Bi", "Se", "Bi", "Te", "Te", "Bi", "Se", "Bi", "Te", "Te", "Bi", "Se", "Bi", "Te", "Te", "Bi", "Se", "Bi", "Te", "Te", "Bi", "Se", "Bi", "Te", "Te", "Bi", "Se", "Bi", "Te", "Te", "Bi", "Se", "Bi", "Te", "Te", "Bi", "Se", "Bi", "Te", "Te", "Bi", "Se", "Bi", "Te", "Te", "Bi", "Se", "Bi", "Te", "Te", "Bi", "Se", "Bi", "Te", "Te", "Bi", "Se", "Bi", "Te"], "cell": [[14.766753, 0.0, 0.0], [-7.383377, 12.788382, 0.0], [0.0, 0.0, 26.891478]], "positions": [[-3.407712, 11.80466, 7.0], [-1.703856, 10.165124, 8.631252], [0.567952, 10.820939, 7.0], [2.271808, 9.181402, 8.631252], [4.543616, 9.837217, 7.0], [6.247473, 8.19768, 8.631252], [8.519281, 8.853495, 7.0], [10.223137, 7.213958, 8.631252], [-2.271808, 7.869774, 7.0], [-0.567952, 6.230237, 8.631252], [1.703856, 6.886052, 7.0], [3.407712, 5.246515, 8.631252], [5.67952, 5.90233, 7.0], [7.383377, 4.262793, 8.631252], [9.655185, 4.918608, 7.0], [11.359041, 3.279072, 8.631252], [-1.135904, 3.934887, 7.0], [0.567952, 2.29535, 8.631252], [2.83976, 2.951165, 7.0], [4.543617, 1.311628, 8.631252], [6.815424, 1.967443, 7.0], [8.519281, 0.327907, 8.631252], [10.791089, 0.983722, 7.0], [5.111569, 12.132567, 8.631252], [0.0, 0.0, 7.0], [-5.67952, 11.148845, 8.631252], [11.385065, 2.301397, 19.891478], [10.154502, 0.17, 18.130532], [8.923939, 2.301397, 16.268365], [11.385065, 2.301397, 14.406198], [10.154502, 0.17, 12.645252], [7.693376, 8.695588, 19.891478], [6.462814, 6.564191, 18.130532], [5.232251, 8.695588, 16.268365], [7.693376, 8.695588, 14.406198], [6.462814, 6.564191, 12.645252], [7.693376, 4.432794, 19.891478], [6.462814, 2.301397, 18.130532], [5.232251, 4.432794, 16.268365], [7.693376, 4.432794, 14.406198], [6.462814, 2.301397, 12.645252], [7.693376, 0.17, 19.891478], [-0.920563, 10.826985, 18.130532], [5.232251, 0.17, 16.268365], [7.693376, 0.17, 14.406198], [-0.920563, 10.826985, 12.645252], [4.001688, 10.826985, 19.891478], [2.771125, 8.695588, 18.130532], [1.540563, 10.826985, 16.268365], [4.001688, 10.826985, 14.406198], [2.771125, 8.695588, 12.645252], [4.001688, 6.564191, 19.891478], [2.771125, 4.432794, 18.130532], [1.540563, 6.564191, 16.268365], [4.001688, 6.564191, 14.406198], [2.771125, 4.432794, 12.645252], [4.001688, 2.301397, 19.891478], [2.771125, 0.17, 18.130532], [1.540563, 2.301397, 16.268365], [4.001688, 2.301397, 14.406198], [2.771125, 0.17, 12.645252], [0.31, 8.695588, 19.891478], [-0.920563, 6.564191, 18.130532], [-2.151125, 8.695588, 16.268365], [0.31, 8.695588, 14.406198], [-0.920563, 6.564191, 12.645252], [0.31, 4.432794, 19.891478], [-0.920563, 2.301397, 18.130532], [-2.151125, 4.432794, 16.268365], [0.31, 4.432794, 14.406198], [-0.920563, 2.301397, 12.645252], [0.31, 0.17, 19.891478], [6.462814, 10.826985, 18.130532], [12.615628, 0.17, 16.268365], [0.31, 0.17, 14.406198], [6.462814, 10.826985, 12.645252], [-3.381688, 10.826985, 19.891478], [-4.612251, 8.695588, 18.130532], [-5.842814, 10.826985, 16.268365], [-3.381688, 10.826985, 14.406198], [-4.612251, 8.695588, 12.645252], [-3.381688, 6.564191, 19.891478], [10.154502, 4.432794, 18.130532], [8.923939, 6.564191, 16.268365], [-3.381688, 6.564191, 14.406198], [10.154502, 4.432794, 12.645252]]}, "relaxed": {"symbols": ["Sb", "Sb", "Sb", "Sb", "Sb", "Sb", "Sb", "Sb", "Sb", "Sb", "Sb", "Sb", "Sb", "Sb", "Sb", "Sb", "Sb", "Sb", "Sb", "Sb", "Sb", "Sb", "Sb", "Sb", "Sb", "Sb", "Te", "Bi", "Se", "Bi", "Te", "Te", "Bi", "Se", "Bi", "Te", "Te", "Bi", "Se", "Bi", "Te", "Te", "Bi", "Se", "Bi", "Te", "Te", "Bi", "Se", "Bi", "Te", "Te", "Bi", "Se", "Bi", "Te", "Te", "Bi", "Se", "Bi", "Te", "Te", "Bi", "Se", "Bi", "Te", "Te", "Bi", "Se", "Bi", "Te", "Te", "Bi", "Se", "Bi", "Te", "Te", "Bi", "Se", "Bi", "Te", "Te", "Bi", "Se", "Bi", "Te"], "cell": [[14.766753, 0.0, 0.0], [-7.383377, 12.788382, 0.0], [0.0, 0.0, 26.616549]], "positions": [[-3.478443, 11.843815, 7.250138], [-1.685903, 10.084217, 8.626351], [0.516734, 10.892357, 6.982829], [2.20531, 9.168333, 8.522774], [4.610746, 9.899704, 7.14571], [6.219225, 8.213107, 8.817449], [8.544718, 8.873228, 7.281877], [10.311775, 7.149996, 8.746976], [-2.329146, 7.847416, 6.953977], [-0.503546, 6.243277, 8.473262], [1.759003, 6.893178, 6.836937], [3.400844, 5.34032, 8.604145], [5.780278, 5.939206, 7.136953], [7.404962, 4.279743, 8.822784], [9.662175, 4.865844, 7.159392], [11.405795, 3.269368, 8.773179], [-1.121232, 3.827371, 7.065071], [0.628276, 2.369217, 8.802521], [2.884051, 2.932856, 7.135499], [4.558442, 1.354335, 8.842317], [6.798828, 2.004922, 7.19063], [8.464144, 0.288482, 8.755819], [10.77976, 0.960365, 7.203042], [5.051817, 12.134845, 8.883765], [0.015734, -0.029046, 7.355011], [-5.654674, 11.118368, 8.965637], [11.385735, 2.302327, 19.576203], [10.149801, 0.175526, 17.806623], [8.921834, 2.304034, 15.969729], [11.374738, 2.307182, 14.067567], [10.160507, 0.171395, 12.289193], [7.689822, 8.700434, 19.564613], [6.45966, 6.554193, 17.806392], [5.233098, 8.681871, 15.921033], [7.69103, 8.693524, 14.056987], [6.460765, 6.531024, 12.291279], [7.686456, 4.434205, 19.585738], [6.46381, 2.302082, 17.810037], [5.224304, 4.420058, 15.955009], [7.686305, 4.42831, 14.073071], [6.470896, 2.298435, 12.289056], [7.698222, 0.164715, 19.579068], [-0.918753, 10.832184, 17.803357], [5.239387, 0.172708, 15.939765], [7.703459, 0.171953, 14.073589], [-0.896019, 10.84961, 12.298219], [4.007665, 10.817197, 19.565881], [2.769074, 8.692279, 17.803728], [1.555242, 10.825397, 15.932734], [4.012823, 10.819774, 14.059549], [2.781904, 8.672919, 12.299455], [3.990884, 6.554726, 19.571664], [2.769058, 4.427486, 17.80413], [1.530846, 6.554934, 15.92532], [3.996258, 6.548672, 14.075049], [2.751047, 4.413939, 12.296168], [3.987454, 2.294233, 19.573642], [2.772663, 0.172199, 17.79801], [1.526931, 2.293262, 15.914381], [3.994542, 2.293792, 14.062418], [2.768986, 0.18848, 12.271201], [0.311817, 8.695309, 19.569325], [-0.928598, 6.565325, 17.806865], [-2.153379, 8.711079, 15.92265], [0.31264, 8.697802, 14.075166], [-0.93913, 6.576162, 12.302394], [0.295473, 4.432333, 19.566837], [-0.931573, 2.303777, 17.797824], [-2.168919, 4.443052, 15.936368], [0.291447, 4.4272, 14.069868], [-0.964099, 2.30443, 12.282365], [0.303384, 0.167829, 19.556659], [6.457264, 10.824151, 17.794845], [12.612103, 0.171465, 15.916594], [0.30119, 0.166156, 14.047922], [6.468719, 10.804028, 12.265848], [-3.38279, 10.831367, 19.563454], [-4.617649, 8.69309, 17.799179], [-5.846599, 10.830156, 15.901386], [-3.38304, 10.840505, 14.061036], [-4.606899, 8.715025, 12.283382], [-3.387028, 6.578855, 19.572738], [10.14334, 4.432076, 17.809441], [8.913866, 6.565139, 15.946483], [-3.393481, 6.578792, 14.06991], [10.130138, 4.44794, 12.291395]]}}, "notes_on_the_results": {"warnings": ["Whatever its alignment is said to be, the junction has next to no gap, by HSE06's or r²SCAN's edges or at the k-points of the strained stack. Electrons can then cross between the sheets, which the stack's coarse k-mesh counts badly, so the dipole, the barriers and the type of alignment are unreliable.", "In this cell antimonene ripples by 0.5 Å from crest to trough, in r²SCAN+rVV10. The spacing is between the faces' mean heights, and the binding is against the sheets held in that shape."]}, "run_times": ["HSE06 bands of a free sheet in our DFT code, on 12×12 k-points (5 atoms): 20 s on 16 vCPUs (Intel Xeon).", "HSE06 bands of a free sheet with spin–orbit coupling in our DFT code, on 12×12 k-points (5 atoms): 940 s on 16 vCPUs (Intel Xeon).", "r²SCAN bands of a free sheet with spin–orbit coupling in our DFT code, on 24×24 k-points (5 atoms): 44 s on 16 vCPUs (AMD EPYC).", "relaxation in r²SCAN+rVV10, in our DFT code (86 atoms): 283 s on 16 vCPUs (Intel Xeon).", "single point in r²SCAN+rVV10, in our DFT code, 3 runs (26 to 86 atoms): 47 to 53 s each on 16 vCPUs (AMD EPYC, Intel Xeon)."]}